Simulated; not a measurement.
{"formula": "HfGeO4", "space_group": "I4_1/a", "property": "point defect", "of": {"defect": "interstitial H"}, "method": {"name": "r²SCAN supercell at one k-point, searched from several starting structures in PBEsol, corrected for its size, and set against HSE06's band edges, with the energies of the states that are stable or nearly so from a larger supercell of 192 atoms", "program": "VASP 6.6.1, with our DFT code for the band edges and the permittivity, and pydefect 0.10.1 for the correction", "known_error": "Hydrogen's levels were 0.07 eV from measured ones on average in eight semiconductors, though in wide gaps it came out deep where a shallow state is also seen; formation energies were 0.5 eV off for Schottky and Frenkel pairs, nearly all in halides, and a like calculation of neutral oxygen vacancies was 0.8 eV off; those tests had no larger supercell."}, "notes": ["Charges from +1 to −1 were calculated, in a supercell of 96 atoms whose images lie 9.7 Å apart. There, at one mean-value k-point, away from Γ, VASP relaxed 13 defect structures with PBEsol, and then, with r²SCAN, the best at each charge that the defect held. A relaxation stops, often at its first step in the second functional, once it is predicted to gain under 4 meV more in the first or 8 meV in the second, and that gain is counted. One that runs out of steps may have up to 50 meV left. The size correction (after Kumagai and Oba) uses a static permittivity of 13.9 to 17.3 by axis.", "Only its likeliest places were calculated, so a lower one may have been missed. Only the nearest neighbours are listed, so longer bonds may be left out. HSE06 often makes so wide a gap too narrow, by a few tenths of an eV or, in the widest, by over 2 eV, so levels may lie further from one edge or both than is given, and one just inside the true gap may be missed. The edges' error also passes into the formation energies of charged states, and of those with a shallow or localised carrier.", "The remaining notes are on the crystal's structure and ground state.", "The gap in r²SCAN is typically 20 to 30% too narrow, by our tests."], "structure": {"origin_choice": 2, "cell": {"a": 4.854, "c": 10.52}, "sites": [["Hf", "4a", 0, 0.25, 0.125], ["Ge", "4b", 0, 0.25, 0.625], ["O", "16f", 0.1725, 0.0183, 0.2933]], "relaxed_in": "r²SCAN", "starting_structure": "a measured one from the Crystallography Open Database"}, "values": {"host_band_gap_eV": 6.21, "stable_charges": [1, -1], "transition_levels": [{"charges": "+1/-1", "above_valence_band_eV": 4.34, "below_conduction_band_eV": 1.87}], "formation_energy_with_fermi_level_at_valence_band_top_eV": {"+1": -1.65, "0": 3.53, "-1": 7.04}, "formation_energy_with_fermi_level_in_mid_gap_eV": 1.46, "growth_for_these_energies": {"favours_the_defect": "most", "chemical_potentials_from_elements_at_0_K_eV": {"H": -0.71}, "in_equilibrium_with": ["H₂ gas at 1000 K and 1 bar"]}}, "ground_state": {"method": "r²SCAN", "program": "our DFT code", "energy_above_hull_meV_per_atom": 0, "magnetic_order": "none"}, "notes_on_the_results": {"notes": ["Aligned by the mean electrostatic potential, HSE06's valence-band top lies 0.79 eV below r²SCAN's, and its conduction-band bottom 0.44 eV above r²SCAN's, whose gap is 4.99 eV with the supercell's settings. These values leave out spin–orbit coupling, which hardly changes the ground state's gap. Unless it is said below, a deep level stays put while those edges move, so its depth changes by that edge's shift.", "With r²SCAN, VASP also relaxed the states that are stable or nearly so in a larger supercell, of 192 atoms whose images lie 13.7 Å apart, and corrected them likewise. That changed their energies by +0.01 eV at +1, 0.00 eV at 0 and −0.06 eV at −1. The results include those changes, while the structures and any other state's energy are the first cell's. Counting from the valence-band top, the first cell alone gave (+1/−1) at 4.38 eV.", "The level (+1/−1) takes more than one electron at once (negative U), and there the charge 0 lies 0.83 eV higher.", "At a charge of +1, it has 1 O at 1.01 Å. At a charge of −1, it has 1 Ge at 1.49 Å.", "H₂ is taken as no richer than at 1000 K and 1 bar, and all else is at 0 K. Steam and hydrogen's other gaseous compounds are counted only as solids at 0 K, so in a crystal that hydrogen reduces easily the true formation energy is higher. With the Fermi level less than 1.65 eV above the valence-band top its energy is below zero, so it would form until it had pushed the Fermi level back."]}, "run_times": {"this_property": ["Our DFT code, r²SCAN single point (12 atoms, 75 k-points): 5 s on 4 vCPUs (Intel Xeon 6975P-C).", "Our DFT code, HSE06 single point with band energies (12 atoms, 4×4×4 k-mesh, bands at 2 k-points): 31 s on 16 vCPUs (AMD EPYC).", "Our DFT code, r²SCAN single point with band energies (12 atoms, 147 k-points, bands at 4 k-points): 5 s on 4 vCPUs (Intel Xeon 6975P-C).", "Our DFT code, r²SCAN DFPT Γ-point phonons, permittivity and Born charges with their ground state (12 atoms, 75 k-points, further k-points of its own for the field's response): 48 s on 4 vCPUs (Intel Xeon 6975P-C).", "pydefect, finite-size charge corrections, 15 runs: 2 to 4 s each on 4 vCPUs, summing to 35 s.", "Its runs, timed or not, include those on the perfect crystal, and any on an element, but not those behind its hull of competing phases."]}}